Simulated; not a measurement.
{"formula": "PdGeTeO6", "space_group": "P-31c", "property": "band gap and magnetic moments under pressure", "method": {"name": "r²SCAN, from cells of slightly less and more volume with the shape and atoms relaxed, at 0 K", "program": "dft", "known_error": "In our tests of r²SCAN on nine mostly stiff crystals without moments, the gap's dE/d ln V was on average 1.0 eV from the measured one and its dE/dP 7 meV per GPa, though a soft crystal's error per GPa can be many times that, and those tests say nothing of a magnet's slopes."}, "notes": ["The slopes leave out spin–orbit coupling, which can change them.", "The remaining notes are on the crystal's structure and ground state.", "r²SCAN can choose the wrong magnetic order, or give one to a crystal that really has none."], "caution": "Some of these results are doubtful; see the notes after them.", "values": {"gap_slope_with_pressure_meV_per_GPa": 0.3, "gap_slope_with_log_volume_eV": -0.04, "least_direct_gap_slope_with_log_volume_eV": -0.11, "log_moment_slope_with_log_volume": 0.01, "hydrostatic_bulk_modulus_GPa": 140}, "structure": {"cell": {"a": 5.045, "c": 9.335}, "sites": [["Pd", "2b", 0, 0, 0], ["Ge", "2c", "1/3", "2/3", 0.25], ["Te", "2d", "2/3", "1/3", 0.25], ["O", "12i", 0.0051, 0.3689, 0.1381]], "relaxed_in": "r²SCAN", "starting_structure": "a calculated one from the Alexandria database"}, "ground_state": {"method": "r²SCAN", "program": "dft", "energy_above_hull_meV_per_atom": 30, "band_gap_eV": 1.89, "band_gap_with_spin_orbit_eV": 1.85, "magnetic_order": "antiferromagnetic"}, "notes_on_the_results": {"notes": ["With 2% less and more volume (steps of 0.02 in ln V), and the shape and atoms relaxed, in the same magnetic order, the pressure changes by +2.94 and −2.64 GPa, which is a bulk modulus of 140 GPa. Each 1% of volume changes a by 0.18% and c by 0.65%.", "The r²SCAN gap changes by −1 meV when squeezed and by −3 meV when stretched, so dE/d ln V is −0.04 eV and dE/dP is 0.3 meV per GPa. The two sides differ, so that slope is rough.", "The least direct gap changes by 0 meV when squeezed and by −4 meV when stretched, so its dE/d ln V is −0.11 eV and its dE/dP is 0.8 meV per GPa. The two sides differ, so that slope is rough.", "The integral of the spin density's size, which is 0.21 μB per atom, changes by −0.02% when squeezed and by +0.01% when stretched, so d ln m/d ln V is 0.01.", "A slope of under 1 eV in the volume is within the method's error, so even its sign is unsure.", "The remaining notes are on the crystal's structure and ground state.", "Without a U, the gap in r²SCAN of a compound with moments on an open d shell can be several times too narrow."]}, "run_times": {"this_property": ["r²SCAN relaxation in a fixed cell, 5 runs (18 atoms, 256 k-points, spin-polarised): from 15 s (1 step) to 27 s (4 steps) on 16 vCPUs (AMD EPYC), summing to 96 s.", "r²SCAN single point with band energies, 3 runs (18 atoms, 256 k-points, spin-polarised): from 13 s to 17 s (both of those: bands at 44 k-points) on 16 vCPUs (AMD EPYC), summing to 45 s.", "Together these used 38 vCPU-minutes."]}}